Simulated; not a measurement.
{"formula": "CuTiTaS4", "space_group": "Imma", "property": "magnetic ground state among collinear orders", "method": {"name": "r²SCAN", "program": "dft", "known_error": "On metals with no moment on V to Ni or in an f shell in our tests, it told rightly whether a magnet has a net moment or is an antiferromagnet in 4 of 7, gave moments to 7 of 18 that have no magnetic order, and made weak magnets' moments several times too large. Its competing phases and elements may have used any of our builds. Put on one zero, their energies agreed within 0.13 meV per atom in nine of ten, but about one magnetic run in fifty ended in another state."}, "notes": ["The moments are spins alone, and a site's is that within a sphere whose radius is about 0.4 of its atom's shortest bond.", "The values with spin–orbit coupling rest on a further run, with no atom moved and the spins started along c. All the others leave it out.", "Without a U, r²SCAN can turn an insulating sulfide or selenide with moments into a metal, as r²SCAN did GaV₄S₈ in our tests, though most such metals had no gap in HSE06 either."], "caution": "Some of these results are doubtful; see the notes after them.", "values": {"magnetic_order": "antiferromagnetic", "kind_of_order_is_decided_in_this_method": true, "net_moment_μB_per_formula_unit": 0.0, "site_moments_μB": {"Ti": [0.5, -0.5]}, "with_spin_orbit": {"sizes_of_spin_moments_μB": {"Ti": 0.48}}, "without_it_on_the_same_k_points": {"sizes_of_spin_moments_μB": {"Ti": 0.48}}, "list_of_orders": [{"order": "the ground state's order (spins opposed in none of the Ti–Ti pairs at 3.59 Å, all at 6.11 Å and none at 6.99 Å)", "energy_meV_per_magnetic_atom": -2.8}, {"order": "parallel spins", "energy_meV_per_magnetic_atom": 0}, {"order": "no moments", "energy_meV_per_magnetic_atom": 3.9}, {"order": "spins opposed in none of the Ti–Ti pairs at 3.59 Å, half at 6.11 Å and all at 6.99 Å (0.4 μB on Ti)", "energy_meV_per_magnetic_atom": 7.2}, {"order": "spins opposed in all of the Ti–Ti pairs at 3.59 Å, half at 6.11 Å and all at 6.99 Å (0.4 μB on Ti)", "energy_meV_per_magnetic_atom": 7.6}]}, "structure": {"cell": {"a": 6.983, "b": 7.191, "c": 10.013}, "sites": [["Cu", "4e", 0, 0.25, 0.6266], ["Ti", "4a", 0, 0, 0], ["Ta", "4c", 0.25, 0.25, 0.25], ["S", "8h", 0, 0.0057, 0.2471], ["S", "8i", 0.2414, 0.25, 0.0036]], "relaxed_in": "r²SCAN", "starting_structure": "a calculated one from the Alexandria database"}, "ground_state": {"method": "r²SCAN", "program": "dft", "energy_above_hull_meV_per_atom": 48}, "notes_on_the_results": {"notes": ["By their coarse meshes of k-points, the list's energies can be several meV off.", "Spins are parallel out to 3.60 Å, and opposed in all of the Ti–Ti pairs at 6.10 Å and in none at 6.98 Å. The spins form alternating (001) layers, 5.0 Å apart. DFT often gives a metal weak moments that the real one lacks, so this one's may not be real.", "This is the lowest state found from 11 collinear starts. The list's distances and energies, per Ti, are from rougher runs with fewer k-points, on the structure relaxed from parallel spins. With the two compared states relaxed and with the full k-points, this state lies 7.5 meV per Ti below parallel spins. The list leaves out further states, from +7.8 up."]}}